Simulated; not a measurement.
{"formula": "SmO(OH)", "space_group": "P2_1/m", "property": "relaxed structure and formation energy", "method": {"name": "r²SCAN", "program": "our DFT code", "known_error": "On compounds of trivalent lanthanides with 4f in the core in our tests, it missed measured volumes by 1.5% and five formation enthalpies by 0.1 eV per atom on average. Its competing phases and elements may have used any of our builds. Put on one zero, their energies agreed within 0.13 meV per atom in nine of ten, but about one magnetic run in fifty ended in another state."}, "notes": ["A learned potential took the relaxation's first steps, and DFT finished it. No distortion of lower symmetry was looked for, except any that an order of spins or orbitals brings, so the crystal may be unstable against one.", "The hull is built from a list of measured and predicted phases of these elements, in the same method. Most of those were relaxed by a learned potential and then loosely by DFT, which in a few left the potential's cell as it was.", "The formation energy leaves out zero-point energy, which matters with so much hydrogen.", "A label such as O1 counts that element's sites, in the structure's order.", "The formation energy is relative to rhombohedral Sm, O₂ molecules and H₂ molecules.", "The relaxed crystal is itself among the listed phases, one from the Materials Project.", "Sm is calculated as trivalent, with its 4f electrons held in the core, so their moment and levels are left out. Its PAW file is pslibrary's, regenerated with an added f projector that was set by agreement with VASP.", "Holding 4f in the core leaves false steps in formation energy from one lanthanide to the next. In our tests against measurement, and relative to La₂O₃, the sesquioxides in plain r²SCAN are bound too weakly by 0.4 eV for each Pr, 0.25 for Nd and 0.1 for Sm, and too strongly by up to 0.1 for Tb to Er and 0.2 for Tm. Gd's and Lu's, with 4f in the valence, are 0.15 and 0.2 too weak on that scale. The steps are smaller in alloys. The energy above the hull mostly cancels these steps. A frozen 4f shell overstates the lanthanides' contraction. In our r²SCAN tests against measured cells, insulators' volumes were typically 2% too large with Pr or Nd and 1 to 2% too small with Dy to Tm, against 0.5% too large with Y, La or Lu. Sm's empty 4f level may really lie below the conduction band, and narrow the gap.", "The gap in r²SCAN is usually too narrow, unless a real 4f level lies inside it."], "caution": "Some of these results are doubtful; see the notes after them.", "values": {"formation_energy_eV_per_atom": -2.803, "energy_above_hull_meV_per_atom": 0, "band_gap_eV": 4.48, "gap_is_direct": false, "least_direct_gap_eV": 4.6, "density_g_per_cm3": 6.36, "volume_Å3_per_atom": 11.98, "magnetic_order_without_4f_moments": "none", "dimensions_of_bonding": 3, "is_polar": false, "nearest_neighbours_Å": {"O–H": 0.96, "Sm–O": 2.33}, "neighbours": {"Sm": "7 O at 2.33 to 2.52 Å", "O1": "4 Sm (3 at 2.33 and 1 at 2.36 Å)", "O2": "1 H at 0.96 Å and 3 Sm (1 at 2.43 and 2 at 2.52 Å)", "H": "1 O at 0.96 Å, facing 2 O at 2.50 Å (O–H···O 123°)"}, "shortest_distances_of_other_pairs_Å": {"Sm–Sm": 3.63}, "lowest_mixture_of_other_formulas": [{"formula": "Sm(OH)3", "space_group": "P6_3/m", "share_of_atoms": 0.583, "formation_energy_eV_per_atom": -2.095, "structure_is_from": "the Materials Project"}, {"formula": "Sm2O3", "space_group": "Ia-3", "share_of_atoms": 0.417, "formation_energy_eV_per_atom": -3.729, "structure_is_from": "the Materials Project"}], "energy_above_that_mixture_meV_per_atom": -27}, "structure": {"cell": {"a": 4.376, "b": 3.759, "c": 6.148, "beta": 108.68}, "sites": [["Sm", "2e", 0.1667, 0.25, 0.3095], ["O", "2e", 0.7362, 0.25, 0.4542], ["O", "2e", 0.7469, 0.25, 0.9388], ["H", "2e", 0.5219, 0.25, 0.9258]], "relaxed_in": "r²SCAN", "before_relaxation": {"source": "a calculated one from the Materials Project", "space_group": "P2_1/m", "cell": {"a": 4.375, "b": 3.758, "c": 6.149, "beta": 108.65}, "sites": [["Sm", "2e", 0.1667, 0.25, 0.3092], ["O", "2e", 0.7362, 0.25, 0.4542], ["O", "2e", 0.7461, 0.25, 0.9389], ["H", "2e", 0.5202, 0.25, 0.9257]]}}, "notes_on_the_results": {"notes": ["Through its 7 O, Sm shares edges with 8 Sm, and corners with 2 Sm.", "Another structure of this formula, one built by analogy with a form of NdO₂H, in space group P2_1, is level with the crystal, and has nearly the same volume.", "No moments survive from a start with parallel spins.", "The band gap is indirect, from the zone-boundary point k = (0, 0, 0.5) to Γ. The least direct gap lies at Γ. Here k is in the reciprocal axes of the conventional cell."]}, "run_times": {"relaxation_and_ground_state": ["Our DFT code, r²SCAN single point, 2 runs (8 atoms): 10 s (96 k-points, spin-polarised) and 12 s (400 k-points) on 4 vCPUs (Intel Xeon).", "Our DFT code, r²SCAN relaxation (8 atoms, 96 k-points, 7 steps): 11 s on 4 vCPUs (Intel Xeon 6975P-C).", "Our DFT code, r²SCAN single point with band energies, 2 runs (8 atoms, 90 k-points): 12 s (bands at 20 k-points) and 13 s (bands at 198 k-points) on 4 vCPUs (Intel Xeon).", "Together these used 3.9 vCPU-minutes."]}}